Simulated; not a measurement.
{"formula": "Tl3TaS4", "space_group": "I-43m", "property": "relaxed structure and ground state", "method": {"name": "rVV10", "program": "VASP 6.6.1", "in_general": "The crystal is relaxed with density functional theory in VASP, a plane-wave PAW code, using rVV10, a nonlocal van der Waals functional, with spin. DFT starts from a learned potential's guess (PET-MAD or PET-OMat) where that lies near the starting structure, and from the starting structure too where the guess goes far. A few collinear magnetic orders are tried wherever a moment survives, and the relaxation keeps the starting symmetry unless such an order lowers it. All this is at 0 K, for perfectly ordered crystals, without zero-point energy, spin–orbit coupling or a Hubbard U. VASP gives the energies, forces and stresses, and our own optimiser moves the atoms and the cell, with the stress corrected for the finite cutoff.", "caveats": ["Spin–orbit coupling, which is left out, may narrow this gap. In our tests on 202 insulators with thallium, pooled over methods from PBE and r²SCAN to hybrids and G₀W₀, it took 0.15 eV off the gap in the median, and up to 1.0."]}, "structure": {"cell": {"a": 7.751}, "sites": [["Tl", "6b", 0, 0.5, 0.5], ["Ta", "2a", 0, 0, 0], ["S", "8c", 0.1717, 0.1717, 0.1717]], "relaxed_in": "rVV10", "starting_structure": "a measured one from the Crystallography Open Database", "before_relaxation": {"space_group": "I-43m", "cell": {"a": 7.67}, "sites": [["Tl", "6b", 0, 0.5, 0.5], ["Ta", "2a", 0, 0, 0], ["S", "8c", 0.18, 0.18, 0.18]]}}, "values": {"volume_Å3_per_atom": 29.1, "density_g_per_cm3": 6.58, "formation_energy_eV_per_atom": -0.733, "band_gap_eV": 2.38, "least_direct_gap_eV": 2.51, "magnetic_order": "none"}, "measured": ["Measured at an unlisted temperature: a = 7.670 Å (Crevecoeur, Acta Crystallographica 17, 757, 1964; COD 2310548). The relaxed volume is 3.2% larger. In the measured cell, the relaxed fractional coordinates put every atom within 0.11 Å of its measured place. One Ta atom's 4 nearest S in the measured crystal lie at a mean of 2.39 Å, and in the relaxed one the same atoms lie at a mean of 2.31 Å. Either the calculation or the measurement may be at fault, since published coordinates are often much less sure than the cell."], "notes_on_the_results": {"notes": ["Relaxed Tl₃TaS₄: space group I-43m, 8 atoms in the primitive cell, 29.10 Å³ per atom, 6.58 g/cm³", "Neighbours: Tl has 4 S at 3.16 Å [TlS₄, with angles of 73 and 130°]. Ta has 4 S at 2.31 Å [TaS₄ tetrahedron]. S has 1 Ta at 2.31 Å and 3 Tl at 3.16 Å. The shortest Tl–Tl distance is 3.88 Å and Tl–Ta 3.88 Å.", "Formation energy: −0.733 eV per atom, from hcp Tl (space group P6_3/mmc), bcc Ta (space group Im-3m) and orthorhombic S₈ (space group Fddd).", "Magnetism: no moments survive from a start with parallel spins.", "Band gap (rVV10): 2.38 eV, indirect, from N to H. The least direct gap is 2.51 eV, at N. Spin–orbit coupling, which is left out, may narrow this gap. In our tests on 202 insulators with thallium, pooled over methods from PBE and r²SCAN to hybrids and G₀W₀, it took 0.15 eV off the gap in the median, and up to 1.0."]}, "run_times": {"this_calculation": ["VASP, rVV10 single point (8 atoms, 3×3×3 k-mesh, spin-polarised, light settings): 38 s on 16 vCPUs (AMD EPYC).", "The learned potential PET-OMat, finite-difference Hessian to precondition DFT's relaxation, 2 runs (8 atoms): 11 to 13 s each on 4 vCPUs (AMD EPYC).", "VASP, rVV10 relaxation, 2 runs (8 atoms): 1.8 min (5×5×5 k-mesh, 3 steps) and 2.1 min (3×3×3 k-mesh, 4 steps) on 16 vCPUs (AMD EPYC).", "VASP, rVV10 single point with band energies (8 atoms, 4×4×4 k-mesh, bands at 28 k-points): 75 s on 16 vCPUs (AMD EPYC).", "Together these used 95 vCPU-minutes."]}}